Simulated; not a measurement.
{"material": "amorphous Al₂O₃ on InAs", "family": "amorphous insulators on silicon, germanium and other cubic channels", "design": {"channel": "InAs", "host": "Al", "guest": null, "share": 0.1, "nitrogen": 0}, "what": "one periodic stack of amorphous Al₂O₃ and InAs(001), with two interfaces", "formula": "Al74In48As40O123", "method": "A stack is periodic, with two abrupt interfaces on InAs(001), and has no native oxide, interlayer, hydrogen or fixed charge. Both of the channel's faces end in In. The insulator has just enough extra anions to take the electrons of the faces' cut bonds. The insulator was melted and quenched between the faces by the learned potential PET-MAD, with every mass set to 25 u, under restraints that keep the channel whole, its back bonds free of anions, the anions apart and the film unpolarised. Then r²SCAN relaxed it for up to about eight steps at one k-point, with the channel's inner planes held, and lined up the two sides by the potentials at their atoms. The insulator's edges are medians over 6 cells of the glass alone, which PET-MAD quenched and r²SCAN relaxed. They are from PBE0 with 1/ε∞ of exact exchange, in one snapshot of PET-MAD's zero-point and 300 K vibrations. The channel's edges are HSE06's at r²SCAN's lattice, with the valence edge raised as spin–orbit coupling raises r²SCAN's. The code is our DFT code, but for the channel's lattice and spin–orbit shift and the glass's ε∞, which are VASP's.", "check_against_measurements": {"summary": "This method failed its check, against internal photoemission from one group on 12 channels and photoemission from seven groups on silicon. Between channels, a change in the insulator's conduction edge over the channel's valence edge was 0.68 eV off (root mean square), where 0.5 was allowed and predicting no change gives 0.70. A change of insulator was 0.69 eV off for electrons, against 0.64, and 0.87 for holes, against 0.92. Without silica, both were about twice as far off as predicting no change. Against internal photoemission, the conduction edges of insulators other than silica lay 0.5 eV too low on silicon, on average, and 0.5 eV too high on germanium. Barriers for holes were 0.7 eV too high on average, and Al₂O₃'s and HfO₂'s on silicon 0.9 to 2.3 eV too high. Nine of the alloy channels weren't compared, SiGe among them. The channel's gap, which the barrier for electrons subtracts, is unchecked, as are the density, the permittivity and the bonds.", "properties": {}}, "caveats": ["The potential feels no long-range field, and it sets where the ions near the interface end up, and so the interface's dipole. Melting eight pairs again in r²SCAN moved their mean barriers by up to 0.7 eV, and the standard errors leave that out.", "A stack has a gap if r²SCAN gives it over 0.3 eV at its one k-point. The others are averaged in, and the mean is unsound if they are the majority.", "By our own rule, a cell is partly crystallised if its cations' strongest Bragg peak is over half a perfect crystal's. Glassy ones have 0.15 to 0.4 of it, and some lie between.", "The hybrid's gaps of these glasses can miss those of real films by about 2 eV either way. Silica's is 9.9 eV against a measured 8.9 (Afanas'ev and Stesmans, 2000)."], "against_photoemission": "In this design's mean, the insulator's conduction edge over the channel's valence edge is 0.14 eV above one group's measured value, and the barrier for holes is 1.06 eV above what follows from that group's gap of the insulator.", "this_stack": {"electron_barrier_ev": 3.309, "hole_barrier_ev": 3.704, "r2scan_gap_at_one_k_point_ev": 1.181}, "mean_of_all_stacks": {"electron_barrier_ev": 3.353, "hole_barrier_ev": 3.661, "percent_with_a_gap": 100.0}, "partly_crystallised": false, "strongest_bragg_peak_of_the_cations": 0.197, "mean_atom_of_the_channel_faces": {"bonds_to_insulator_anions": 2.375, "bonds_to_insulator_cations": 0.688, "bonds_along_the_face": 0.0, "share_with_under_four_bonds": 0.062}, "largest_force_left_ev_angstrom": 0.275, "quench_ps": 14.1, "structure_from_learned_potential": {"lattice_angstrom": [[12.219, 0.0, 0.0], [0.0, 12.219, 0.0], [0.0, 0.0, 32.56]], "sites_fractional": [["In", 0.989, 0.9948, 0.4501], ["In", 0.2202, 0.2328, 0.4636], ["In", 0.0157, 0.5047, 0.4777], ["In", 0.2431, 0.7533, 0.4649], ["In", 0.5135, 0.9935, 0.4645], ["In", 0.8007, 0.2878, 0.4788], ["In", 0.5507, 0.5299, 0.4813], ["In", 0.7716, 0.7715, 0.4451], ["As", 0.121, 0.3841, 0.4218], ["As", 0.3876, 0.1391, 0.4239], ["As", 0.1322, 0.8735, 0.4147], ["As", 0.3891, 0.6225, 0.4302], ["As", 0.645, 0.3875, 0.4285], ["As", 0.8631, 0.1448, 0.4199], ["As", 0.6155, 0.8756, 0.4117], ["As", 0.8933, 0.6173, 0.4208], ["In", 0.0026, 0.2539, 0.3747], ["In", 0.263, 0.0118, 0.3753], ["In", 0.0026, 0.749, 0.372], ["In", 0.2567, 0.5034, 0.3777], ["In", 0.511, 0.2666, 0.3775], ["In", 0.7523, 0.0094, 0.3732], ["In", 0.4878, 0.7381, 0.3731], ["In", 0.7535, 0.5025, 0.375], ["As", 0.125, 0.125, 0.3284], ["As", 0.375, 0.375, 0.3284], ["As", 0.125, 0.625, 0.3284], ["As", 0.375, 0.875, 0.3284], ["As", 0.625, 0.125, 0.3284], ["As", 0.875, 0.375, 0.3284], ["As", 0.625, 0.625, 0.3284], ["As", 0.875, 0.875, 0.3284], ["In", 0.0, 0.0, 0.2814], ["In", 0.25, 0.25, 0.2814], ["In", 0.0, 0.5, 0.2814], ["In", 0.25, 0.75, 0.2814], ["In", 0.5, 0.0, 0.2814], ["In", 0.75, 0.25, 0.2814], ["In", 0.5, 0.5, 0.2814], ["In", 0.75, 0.75, 0.2814], ["As", 0.125, 0.375, 0.2345], ["As", 0.375, 0.125, 0.2345], ["As", 0.125, 0.875, 0.2345], ["As", 0.375, 0.625, 0.2345], ["As", 0.625, 0.375, 0.2345], ["As", 0.875, 0.125, 0.2345], ["As", 0.625, 0.875, 0.2345], ["As", 0.875, 0.625, 0.2345], ["In", 0.0, 0.25, 0.1876], ["In", 0.25, 0.0, 0.1876], ["In", 0.0, 0.75, 0.1876], ["In", 0.25, 0.5, 0.1876], ["In", 0.5, 0.25, 0.1876], ["In", 0.75, 0.0, 0.1876], ["In", 0.5, 0.75, 0.1876], ["In", 0.75, 0.5, 0.1876], ["As", 0.125, 0.125, 0.1407], ["As", 0.375, 0.375, 0.1407], ["As", 0.125, 0.625, 0.1407], ["As", 0.375, 0.875, 0.1407], ["As", 0.625, 0.125, 0.1407], ["As", 0.875, 0.375, 0.1407], ["As", 0.625, 0.625, 0.1407], ["As", 0.875, 0.875, 0.1407], ["In", 0.9964, 0.0016, 0.0949], ["In", 0.2534, 0.2445, 0.0954], ["In", 0.9936, 0.5073, 0.0928], ["In", 0.2484, 0.7508, 0.0926], ["In", 0.4991, 0.0, 0.0943], ["In", 0.748, 0.2564, 0.0948], ["In", 0.5033, 0.4999, 0.0931], ["In", 0.7525, 0.7484, 0.0923], ["As", 0.1302, 0.3779, 0.0524], ["As", 0.3743, 0.1248, 0.0468], ["As", 0.1109, 0.8722, 0.0477], ["As", 0.3797, 0.6278, 0.0455], ["As", 0.6334, 0.3812, 0.0456], ["As", 0.8854, 0.1416, 0.0483], ["As", 0.6194, 0.8701, 0.0494], ["As", 0.8713, 0.6235, 0.0389], ["In", 0.0008, 0.2803, 0.0012], ["In", 0.2302, 0.0084, 0.0043], ["In", 0.0121, 0.7389, 0.9921], ["In", 0.2829, 0.4647, 0.0061], ["In", 0.5122, 0.2443, 0.0015], ["In", 0.7336, 0.028, 0.0154], ["In", 0.4664, 0.7782, 0.9943], ["In", 0.7455, 0.4978, 0.9865], ["Al", 0.0717, 0.106, 0.7815], ["O", 0.3533, 0.5648, 0.6512], ["O", 0.6473, 0.2489, 0.8533], ["Al", 0.2086, 0.8732, 0.5545], ["O", 0.0153, 0.2759, 0.936], ["O", 0.2938, 0.0054, 0.8576], ["O", 0.5965, 0.9485, 0.6821], ["Al", 0.225, 0.1255, 0.857], ["O", 0.8334, 0.9053, 0.4725], ["O", 0.1165, 0.3779, 0.7474], ["O", 0.2436, 0.7567, 0.5286], ["O", 0.343, 0.3411, 0.6775], ["O", 0.0296, 0.1131, 0.5752], ["Al", 0.9022, 0.2241, 0.6625], ["O", 0.8549, 0.977, 0.7543], ["Al", 0.4885, 0.8435, 0.6841], ["O", 0.7249, 0.6194, 0.9325], ["Al", 0.4524, 0.2966, 0.7948], ["O", 0.7172, 0.7977, 0.7239], ["O", 0.3359, 0.7813, 0.8183], ["O", 0.0789, 0.0053, 0.7424], ["O", 0.667, 0.2276, 0.5135], ["Al", 0.3432, 0.8751, 0.8602], ["O", 0.9817, 0.5555, 0.8221], ["O", 0.2551, 0.991, 0.7006], ["O", 0.6466, 0.0073, 0.5968], ["O", 0.7762, 0.2094, 0.7952], ["O", 0.9931, 0.801, 0.7297], ["O", 0.9162, 0.4665, 0.6017], ["O", 0.9264, 0.2961, 0.8534], ["O", 0.7425, 0.6169, 0.6193], ["Al", 0.2976, 0.6959, 0.6487], ["Al", 0.3207, 0.4836, 0.6949], ["O", 0.9854, 0.9894, 0.5153], ["O", 0.5986, 0.6181, 0.5374], ["O", 0.3582, 0.7738, 0.6876], ["O", 0.2131, 0.4221, 0.9521], ["Al", 0.2873, 0.308, 0.6273], ["O", 0.9013, 0.4105, 0.7648], ["Al", 0.4247, 0.2029, 0.5787], ["Al", 0.5168, 0.0363, 0.72], ["O", 0.1654, 0.6531, 0.9601], ["O", 0.7966, 0.0727, 0.5452], ["O", 0.191, 0.2022, 0.7022], ["Al", 0.8902, 0.1587, 0.5724], ["O", 0.517, 0.2368, 0.9134], ["O", 0.4198, 0.3802, 0.9783], ["Al", 0.1735, 0.5355, 0.9262], ["Al", 0.3332, 0.0163, 0.5243], ["Al", 0.046, 0.4364, 0.6291], ["O", 0.8727, 0.3868, 0.9759], ["Al", 0.8823, 0.5907, 0.6343], ["O", 0.5822, 0.0282, 0.8966], ["Al", 0.987, 0.4284, 0.8561], ["Al", 0.6017, 0.9904, 0.9474], ["Al", 0.9035, 0.6869, 0.7303], ["O", 0.6414, 0.0419, 0.7472], ["O", 0.5405, 0.2201, 0.7665], ["Al", 0.979, 0.912, 0.7695], ["Al", 0.0882, 0.1006, 0.5234], ["O", 0.8078, 0.6701, 0.8634], ["O", 0.5385, 0.808, 0.5727], ["Al", 0.6151, 0.3279, 0.5468], ["O", 0.8515, 0.4511, 0.4973], ["Al", 0.2292, 0.7845, 0.9483], ["O", 0.9762, 0.1852, 0.7572], ["Al", 0.0532, 0.9949, 0.6075], ["Al", 0.0068, 0.8147, 0.9076], ["Al", 0.7315, 0.9432, 0.7259], ["O", 0.0051, 0.7982, 0.8037], ["O", 0.3148, 0.7877, 0.9037], ["Al", 0.5515, 0.1456, 0.8666], ["O", 0.2513, 0.5921, 0.8832], ["Al", 0.5142, 0.5432, 0.7586], ["Al", 0.6484, 0.1429, 0.7865], ["O", 0.7133, 0.424, 0.5644], ["O", 0.0312, 0.4309, 0.537], ["O", 0.0017, 0.3288, 0.6644], ["O", 0.4723, 0.5065, 0.7081], ["O", 0.3099, 0.8557, 0.984], ["Al", 0.1471, 0.3567, 0.5494], ["O", 0.1448, 0.6133, 0.4886], ["O", 0.8971, 0.769, 0.9392], ["Al", 0.1231, 0.6048, 0.8529], ["O", 0.9191, 0.9503, 0.6104], ["Al", 0.9791, 0.0526, 0.8636], ["Al", 0.377, 0.6553, 0.8953], ["Al", 0.6975, 0.7181, 0.7718], ["O", 0.3747, 0.7352, 0.6056], ["O", 0.1129, 0.8553, 0.5934], ["O", 0.1489, 0.6149, 0.5836], ["O", 0.396, 0.1383, 0.5333], ["O", 0.1581, 0.7022, 0.66], ["O", 0.438, 0.4277, 0.89], ["Al", 0.4811, 0.4706, 0.9431], ["Al", 0.1247, 0.0618, 0.6929], ["Al", 0.1226, 0.5843, 0.6941], ["O", 0.4197, 0.9389, 0.6442], ["O", 0.3255, 0.301, 0.7648], ["O", 0.3793, 0.3433, 0.5874], ["O", 0.5554, 0.8584, 0.9527], ["Al", 0.7046, 0.9758, 0.6449], ["O", 0.4866, 0.4407, 0.8003], ["O", 0.7421, 0.8339, 0.6374], ["O", 0.4439, 0.9125, 0.7321], ["Al", 0.8079, 0.9802, 0.9033], ["O", 0.2165, 0.7905, 0.7513], ["O", 0.3339, 0.9381, 0.5706], ["Al", 0.7129, 0.7231, 0.6712], ["Al", 0.9209, 0.6904, 0.8285], ["O", 0.4179, 0.125, 0.6988], ["O", 0.8737, 0.4632, 0.8933], ["O", 0.0313, 0.6012, 0.7401], ["O", 0.3727, 0.925, 0.4861], ["O", 0.5041, 0.4037, 0.5251], ["Al", 0.8857, 0.4117, 0.5504], ["O", 0.8329, 0.6478, 0.6856], ["O", 0.9453, 0.9369, 0.8928], ["O", 0.0908, 0.1252, 0.4684], ["Al", 0.6101, 0.9229, 0.8537], ["Al", 0.3161, 0.0433, 0.6529], ["Al", 0.2927, 0.6818, 0.7773], ["Al", 0.6402, 0.33, 0.9022], ["Al", 0.3349, 0.2335, 0.7144], ["O", 0.6187, 0.4232, 0.9454], ["O", 0.7524, 0.9903, 0.9518], ["Al", 0.8534, 0.829, 0.6024], ["O", 0.4789, 0.6322, 0.856], ["O", 0.4857, 0.8567, 0.8582], ["O", 0.2472, 0.4467, 0.531], ["O", 0.7811, 0.8495, 0.5539], ["Al", 0.0902, 0.7301, 0.7671], ["O", 0.0962, 0.1161, 0.8834], ["O", 0.1791, 0.1782, 0.8067], ["O", 0.4261, 0.2283, 0.8425], ["O", 0.6427, 0.5929, 0.7606], ["Al", 0.3815, 0.4449, 0.5487], ["Al", 0.0836, 0.7152, 0.6116], ["O", 0.0109, 0.013, 0.8142], ["O", 0.8384, 0.6901, 0.7796], ["Al", 0.7602, 0.5453, 0.8868], ["O", 0.2526, 0.5808, 0.7277], ["O", 0.1701, 0.6396, 0.8024], ["Al", 0.7975, 0.2282, 0.8535], ["O", 0.1577, 0.3533, 0.6052], ["O", 0.826, 0.2231, 0.7097], ["O", 0.108, 0.403, 0.8197], ["Al", 0.2196, 0.6057, 0.5369], ["Al", 0.6435, 0.8984, 0.5598], ["Al", 0.4829, 0.7469, 0.8189], ["Al", 0.8888, 0.3431, 0.9241], ["O", 0.651, 0.4647, 0.8677], ["O", 0.6033, 0.9942, 0.5212], ["O", 0.9893, 0.1084, 0.6788], ["O", 0.8355, 0.2003, 0.6181], ["O", 0.1562, 0.1358, 0.973], ["Al", 0.6639, 0.5517, 0.5814], ["O", 0.1726, 0.4495, 0.676], ["O", 0.1038, 0.8507, 0.944], ["O", 0.4342, 0.6066, 0.9417], ["Al", 0.3031, 0.8728, 0.7227], ["O", 0.3374, 0.1664, 0.6217], ["Al", 0.6542, 0.1124, 0.5502], ["O", 0.6004, 0.0521, 0.8253], ["Al", 0.8912, 0.0879, 0.7193], ["O", 0.6193, 0.7977, 0.8063], ["O", 0.2611, 0.2295, 0.8957], ["O", 0.5688, 0.2158, 0.5789], ["O", 0.5896, 0.0957, 0.9852], ["O", 0.1713, 0.2298, 0.5273], ["O", 0.9381, 0.7145, 0.6094], ["Al", 0.4961, 0.5847, 0.6611], ["O", 0.0124, 0.5578, 0.6576], ["O", 0.7283, 0.8685, 0.8836], ["Al", 0.8639, 0.2778, 0.7597], ["Al", 0.0236, 0.4737, 0.7761], ["Al", 0.1359, 0.2011, 0.9268], ["O", 0.4351, 0.6556, 0.7749], ["O", 0.5633, 0.7138, 0.672], ["O", 0.0341, 0.7137, 0.8714], ["Al", 0.8503, 0.9527, 0.5228], ["Al", 0.5184, 0.4944, 0.8504], ["O", 0.7708, 0.272, 0.9104], ["O", 0.3771, 0.5896, 0.545], ["O", 0.1643, 0.0361, 0.6392], ["Al", 0.7756, 0.744, 0.9108], ["O", 0.8865, 0.2695, 0.5384], ["O", 0.8381, 0.0921, 0.8696], ["Al", 0.187, 0.3175, 0.7887], ["Al", 0.4253, 0.8668, 0.5986], ["O", 0.7914, 0.0172, 0.6841], ["O", 0.1899, 0.9975, 0.5275], ["Al", 0.112, 0.3272, 0.6985], ["Al", 0.4801, 0.6644, 0.5708], ["O", 0.5361, 0.564, 0.6089], ["Al", 0.3935, 0.2883, 0.892], ["O", 0.0767, 0.5002, 0.8896]]}, "structure_after_r2scan": {"lattice_angstrom": [[12.219, 0.0, 0.0], [0.0, 12.219, 0.0], [0.0, 0.0, 32.56]], "sites_fractional": [["In", 0.9904, 0.9841, 0.4507], ["In", 0.2188, 0.2227, 0.4646], ["In", 0.0173, 0.4935, 0.4803], ["In", 0.2472, 0.7444, 0.4658], ["In", 0.5128, 0.9875, 0.4652], ["In", 0.8005, 0.2739, 0.4793], ["In", 0.5449, 0.5146, 0.4828], ["In", 0.7678, 0.7616, 0.4467], ["As", 0.1217, 0.3771, 0.4231], ["As", 0.3886, 0.1345, 0.425], ["As", 0.1346, 0.8643, 0.4154], ["As", 0.3897, 0.6136, 0.4301], ["As", 0.645, 0.3804, 0.4294], ["As", 0.8657, 0.1364, 0.4203], ["As", 0.6156, 0.87, 0.4124], ["As", 0.8943, 0.6112, 0.4228], ["In", 0.0007, 0.2517, 0.375], ["In", 0.2609, 0.0086, 0.3764], ["In", 0.9992, 0.7457, 0.373], ["In", 0.2541, 0.5001, 0.3782], ["In", 0.5103, 0.2642, 0.3782], ["In", 0.7501, 0.0057, 0.3737], ["In", 0.4857, 0.7356, 0.3736], ["In", 0.7521, 0.5009, 0.3761], ["As", 0.125, 0.125, 0.3284], ["As", 0.375, 0.375, 0.3284], ["As", 0.125, 0.625, 0.3284], ["As", 0.375, 0.875, 0.3284], ["As", 0.625, 0.125, 0.3284], ["As", 0.875, 0.375, 0.3284], ["As", 0.625, 0.625, 0.3284], ["As", 0.875, 0.875, 0.3284], ["In", 0.0, 0.0, 0.2814], ["In", 0.25, 0.25, 0.2814], ["In", 0.0, 0.5, 0.2814], ["In", 0.25, 0.75, 0.2814], ["In", 0.5, 0.0, 0.2814], ["In", 0.75, 0.25, 0.2814], ["In", 0.5, 0.5, 0.2814], ["In", 0.75, 0.75, 0.2814], ["As", 0.125, 0.375, 0.2345], ["As", 0.375, 0.125, 0.2345], ["As", 0.125, 0.875, 0.2345], ["As", 0.375, 0.625, 0.2345], ["As", 0.625, 0.375, 0.2345], ["As", 0.875, 0.125, 0.2345], ["As", 0.625, 0.875, 0.2345], ["As", 0.875, 0.625, 0.2345], ["In", 0.0, 0.25, 0.1876], ["In", 0.25, 0.0, 0.1876], ["In", 0.0, 0.75, 0.1876], ["In", 0.25, 0.5, 0.1876], ["In", 0.5, 0.25, 0.1876], ["In", 0.75, 0.0, 0.1876], ["In", 0.5, 0.75, 0.1876], ["In", 0.75, 0.5, 0.1876], ["As", 0.125, 0.125, 0.1407], ["As", 0.375, 0.375, 0.1407], ["As", 0.125, 0.625, 0.1407], ["As", 0.375, 0.875, 0.1407], ["As", 0.625, 0.125, 0.1407], ["As", 0.875, 0.375, 0.1407], ["As", 0.625, 0.625, 0.1407], ["As", 0.875, 0.875, 0.1407], ["In", 0.9998, 0.9998, 0.0955], ["In", 0.252, 0.2444, 0.0931], ["In", 0.9961, 0.5045, 0.0927], ["In", 0.2505, 0.7472, 0.0923], ["In", 0.5007, 0.998, 0.093], ["In", 0.7488, 0.2539, 0.095], ["In", 0.504, 0.4966, 0.0921], ["In", 0.7481, 0.7503, 0.0933], ["As", 0.127, 0.377, 0.0486], ["As", 0.3701, 0.1169, 0.0448], ["As", 0.1069, 0.8662, 0.048], ["As", 0.3756, 0.619, 0.0452], ["As", 0.6258, 0.367, 0.0453], ["As", 0.882, 0.1335, 0.0489], ["As", 0.6132, 0.8605, 0.0476], ["As", 0.8562, 0.612, 0.0416], ["In", 0.9857, 0.2767, 0.0029], ["In", 0.2367, 0.9854, 0.0022], ["In", 0.9726, 0.7492, 0.999], ["In", 0.2723, 0.465, 0.9991], ["In", 0.5035, 0.2349, 0.9964], ["In", 0.729, 0.0204, 0.0166], ["In", 0.4605, 0.7473, 0.9878], ["In", 0.7368, 0.4816, 0.9875], ["Al", 0.0592, 0.0769, 0.7825], ["O", 0.342, 0.5302, 0.6477], ["O", 0.6343, 0.227, 0.8584], ["Al", 0.2091, 0.8584, 0.5562], ["O", 0.0076, 0.2549, 0.9388], ["O", 0.2758, 0.9749, 0.8545], ["O", 0.5872, 0.9131, 0.6835], ["Al", 0.2102, 0.0967, 0.8572], ["O", 0.8335, 0.8968, 0.4723], ["O", 0.1031, 0.3493, 0.7491], ["O", 0.248, 0.745, 0.5292], ["O", 0.3314, 0.3094, 0.6797], ["O", 0.0277, 0.0977, 0.5764], ["Al", 0.8932, 0.197, 0.6648], ["O", 0.8421, 0.9477, 0.7557], ["Al", 0.4772, 0.8066, 0.6824], ["O", 0.7077, 0.6002, 0.9335], ["Al", 0.4409, 0.2725, 0.7973], ["O", 0.7171, 0.7651, 0.722], ["O", 0.3252, 0.7504, 0.8159], ["O", 0.0676, 0.9771, 0.7434], ["O", 0.6679, 0.2086, 0.5135], ["Al", 0.3273, 0.8454, 0.8571], ["O", 0.9687, 0.5292, 0.8229], ["O", 0.2411, 0.9525, 0.6986], ["O", 0.6437, 0.9852, 0.598], ["O", 0.7588, 0.1814, 0.7981], ["O", 0.9816, 0.7739, 0.7306], ["O", 0.9118, 0.4394, 0.6037], ["O", 0.9112, 0.2739, 0.8593], ["O", 0.7411, 0.5949, 0.6184], ["Al", 0.2814, 0.6589, 0.6383], ["Al", 0.3115, 0.4557, 0.6938], ["O", 0.9869, 0.9755, 0.5161], ["O", 0.6039, 0.5985, 0.5375], ["O", 0.3476, 0.7349, 0.6814], ["O", 0.235, 0.3731, 0.9425], ["Al", 0.2839, 0.2803, 0.628], ["O", 0.8875, 0.38, 0.7683], ["Al", 0.4251, 0.1811, 0.5798], ["Al", 0.5016, 0.9952, 0.7207], ["O", 0.2036, 0.5959, 0.957], ["O", 0.7966, 0.0552, 0.5469], ["O", 0.1819, 0.1714, 0.7068], ["Al", 0.8889, 0.1432, 0.5732], ["O", 0.4976, 0.2265, 0.9196], ["O", 0.4226, 0.3904, 0.9839], ["Al", 0.1848, 0.489, 0.9193], ["Al", 0.3336, 0.9985, 0.5245], ["Al", 0.039, 0.4055, 0.633], ["O", 0.8646, 0.375, 0.9747], ["Al", 0.8811, 0.5665, 0.6338], ["O", 0.5466, 0.0128, 0.9023], ["Al", 0.9738, 0.4051, 0.857], ["Al", 0.594, 0.9726, 0.9506], ["Al", 0.8913, 0.6611, 0.7302], ["O", 0.6231, 0.0058, 0.7504], ["O", 0.5253, 0.1915, 0.7692], ["Al", 0.9674, 0.8837, 0.7703], ["Al", 0.0894, 0.0869, 0.5249], ["O", 0.7926, 0.6542, 0.865], ["O", 0.5419, 0.789, 0.5715], ["Al", 0.6137, 0.3074, 0.5465], ["O", 0.8545, 0.4359, 0.4985], ["Al", 0.2222, 0.7409, 0.9484], ["O", 0.9583, 0.1535, 0.7604], ["Al", 0.051, 0.9797, 0.6084], ["Al", 0.9873, 0.7785, 0.9096], ["Al", 0.7185, 0.9114, 0.7273], ["O", 0.9919, 0.7692, 0.8043], ["O", 0.2956, 0.7578, 0.9005], ["Al", 0.531, 0.132, 0.871], ["O", 0.2476, 0.5571, 0.8764], ["Al", 0.5052, 0.5124, 0.7562], ["Al", 0.632, 0.1118, 0.7882], ["O", 0.7134, 0.4017, 0.5639], ["O", 0.0315, 0.4203, 0.5402], ["O", 0.9943, 0.2998, 0.6676], ["O", 0.4605, 0.4784, 0.7057], ["O", 0.3025, 0.827, 0.98], ["Al", 0.1459, 0.3434, 0.552], ["O", 0.1452, 0.6016, 0.4929], ["O", 0.8688, 0.7577, 0.9409], ["Al", 0.11, 0.5776, 0.8523], ["O", 0.9205, 0.9271, 0.6119], ["Al", 0.97, 0.0241, 0.8647], ["Al", 0.3667, 0.6303, 0.8915], ["Al", 0.6861, 0.6808, 0.768], ["O", 0.3849, 0.7096, 0.6046], ["O", 0.1143, 0.8409, 0.5956], ["O", 0.1825, 0.6219, 0.5911], ["O", 0.3986, 0.1193, 0.5336], ["O", 0.15, 0.6813, 0.6633], ["O", 0.4311, 0.4141, 0.8914], ["Al", 0.4804, 0.4627, 0.9432], ["Al", 0.1162, 0.0335, 0.6944], ["Al", 0.1158, 0.5599, 0.6953], ["O", 0.4134, 0.9123, 0.6445], ["O", 0.3138, 0.2735, 0.7676], ["O", 0.3773, 0.3207, 0.5891], ["O", 0.563, 0.8334, 0.9523], ["Al", 0.6941, 0.947, 0.6464], ["O", 0.4802, 0.4145, 0.8001], ["O", 0.7394, 0.8088, 0.6367], ["O", 0.4279, 0.8712, 0.73], ["Al", 0.8029, 0.9546, 0.9054], ["O", 0.2048, 0.7553, 0.7494], ["O", 0.3383, 0.9177, 0.57], ["Al", 0.7088, 0.6927, 0.6685], ["Al", 0.9055, 0.6638, 0.8287], ["O", 0.4037, 0.09, 0.7012], ["O", 0.8628, 0.4459, 0.8944], ["O", 0.0194, 0.5725, 0.7403], ["O", 0.3715, 0.913, 0.4843], ["O", 0.5021, 0.3844, 0.5264], ["Al", 0.8857, 0.3927, 0.5513], ["O", 0.8295, 0.6193, 0.6843], ["O", 0.94, 0.9088, 0.8949], ["O", 0.095, 0.1106, 0.4701], ["Al", 0.5847, 0.9142, 0.8623], ["Al", 0.311, 0.0182, 0.6546], ["Al", 0.2813, 0.6471, 0.7755], ["Al", 0.6311, 0.3114, 0.9047], ["Al", 0.3265, 0.2033, 0.7177], ["O", 0.6135, 0.4055, 0.9464], ["O", 0.7441, 0.9788, 0.9524], ["Al", 0.8524, 0.8084, 0.6023], ["O", 0.472, 0.6089, 0.8539], ["O", 0.4723, 0.8322, 0.8558], ["O", 0.2463, 0.4379, 0.5379], ["O", 0.7836, 0.8322, 0.5535], ["Al", 0.0782, 0.7018, 0.7673], ["O", 0.0829, 0.0923, 0.8843], ["O", 0.165, 0.151, 0.8073], ["O", 0.4164, 0.2155, 0.847], ["O", 0.6359, 0.5557, 0.754], ["Al", 0.3835, 0.4285, 0.5523], ["Al", 0.0813, 0.7038, 0.615], ["O", 0.0003, 0.983, 0.8155], ["O", 0.8265, 0.6573, 0.7795], ["Al", 0.7489, 0.527, 0.8881], ["O", 0.2444, 0.5491, 0.7283], ["O", 0.1567, 0.611, 0.8019], ["Al", 0.7835, 0.2016, 0.8571], ["O", 0.1527, 0.3288, 0.6074], ["O", 0.8142, 0.1957, 0.7113], ["O", 0.0937, 0.3753, 0.8211], ["Al", 0.2292, 0.5952, 0.5388], ["Al", 0.6455, 0.8804, 0.5594], ["Al", 0.4726, 0.72, 0.8155], ["Al", 0.8806, 0.3207, 0.9232], ["O", 0.6425, 0.4438, 0.8685], ["O", 0.6043, 0.977, 0.5215], ["O", 0.9789, 0.0808, 0.6811], ["O", 0.8323, 0.1813, 0.6189], ["O", 0.1608, 0.1049, 0.9699], ["Al", 0.6632, 0.5278, 0.5812], ["O", 0.1625, 0.4213, 0.6778], ["O", 0.0849, 0.7846, 0.9486], ["O", 0.4365, 0.5996, 0.9387], ["Al", 0.2882, 0.8295, 0.7171], ["O", 0.3381, 0.1408, 0.6224], ["Al", 0.6544, 0.094, 0.5508], ["O", 0.5846, 0.0346, 0.8308], ["Al", 0.8787, 0.0595, 0.721], ["O", 0.6042, 0.7576, 0.7997], ["O", 0.2488, 0.2017, 0.8936], ["O", 0.5692, 0.1957, 0.5792], ["O", 0.5817, 0.0792, 0.9875], ["O", 0.1713, 0.2185, 0.5286], ["O", 0.9382, 0.6919, 0.6083], ["Al", 0.4838, 0.5585, 0.659], ["O", 0.0104, 0.5333, 0.6569], ["O", 0.7086, 0.8553, 0.8851], ["Al", 0.848, 0.2482, 0.7619], ["Al", 0.0101, 0.4458, 0.7768], ["Al", 0.1286, 0.1805, 0.9272], ["O", 0.4239, 0.6215, 0.7734], ["O", 0.5591, 0.6829, 0.6707], ["O", 0.0188, 0.6838, 0.8721], ["Al", 0.8522, 0.9381, 0.5231], ["Al", 0.5111, 0.4716, 0.8496], ["O", 0.7593, 0.249, 0.9141], ["O", 0.3852, 0.5734, 0.5417], ["O", 0.1592, 0.0249, 0.6399], ["Al", 0.7485, 0.7278, 0.9122], ["O", 0.8891, 0.2518, 0.5384], ["O", 0.8301, 0.066, 0.8716], ["Al", 0.1742, 0.2904, 0.7904], ["Al", 0.4274, 0.8444, 0.5981], ["O", 0.7772, 0.9913, 0.6863], ["O", 0.1905, 0.9837, 0.53], ["Al", 0.1066, 0.2978, 0.7006], ["Al", 0.4864, 0.6461, 0.5696], ["O", 0.5327, 0.537, 0.6074], ["Al", 0.3722, 0.2788, 0.8967], ["O", 0.0687, 0.4724, 0.8902]]}, "definitions": "The barrier for holes is the channel's valence edge less the insulator's, and that for electrons is the insulator's conduction edge less the channel's. By our own rule, the glass's valence edge passes over one filled level for every 20 anions, which in oxides usually puts it 0.2 to 0.7 eV under the highest, and with nitrogen can put it further. Its conduction edge passes over up to as many empty levels that are spread over fewer than ten atoms.", "run_times": ["r²SCAN and HSE06 on the channel's crystal in our DFT code (8 atoms): 52 s on 16 vCPUs (AMD EPYC).", "melt, quench and vibrations of the glass with PET-MAD, 6 runs (125 atoms): 1,840 to 2,189 s each on 4 vCPUs (Intel Xeon).", "r²SCAN relaxation of the glass in our DFT code, 6 runs (125 atoms): 111 to 282 s each on 16 vCPUs (AMD EPYC, Intel Xeon).", "levels of the glass in our DFT code, once with HSE06 and twice with dielectric-dependent PBE0, 6 runs (125 atoms): 141 to 354 s each on 16 vCPUs (AMD EPYC, Intel Xeon).", "melt and quench of the insulator on the channel with PET-MAD, 10 runs (285 atoms): 770 to 1,747 s each on 16 vCPUs (AMD EPYC, Intel Xeon).", "r²SCAN relaxation of the stack in our DFT code, 10 runs (285 atoms): 229 to 521 s each on 16 vCPUs (AMD EPYC, Intel Xeon)."]}